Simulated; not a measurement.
{"formula": "HfZrO4", "space_group": "P2_1", "property": "a dopant's or impurity's charge states, levels and formation energy", "of": {"defect": "interstitial Mg"}, "series": ["Guests between the atoms in HfZrO4 (P2_1)", "Mg between the atoms in different crystals"], "results": {"r²SCAN": {"method": {"name": "r²SCAN supercell at one k-point, searched from several starting structures in PBEsol, corrected for its size, and set against HSE06's band edges, with the energies of the states that are stable or nearly so from a larger supercell of 192 atoms", "program": "VASP 6.6.1 for the supercells and the alignment of the band edges, and our DFT code for the host's permittivities, gap in HSE06 and competing phases, with our own scripts for the search, the relaxations and the size correction", "known_error": "As it's run here, against 10 measured levels of interstitials (all in Si or Ge), this method was 0.08 eV off on average, or 7% of the gap (18% at worst), where guessing mid-gap is 27% off. Any that it didn't find in the gap (2) count as at its edge. That passed our mark. The tests of the method as it's run here weren't blind: the calculation, and our rules for which values count, were refined after results on those cases had been seen, though nothing was fitted to them. Formation energies were checked only for 8 interstitial 3d metals in Si, and were 0.43 eV (16%) from measured ones on average, and mostly too low.", "formation_energies": "They are VASP's, all raised by 0.12 eV, which is our DFT code's difference from it on single points at a charge of +2, each with its own elements. That is because VASP's PAW files here are lighter."}, "values": {"host_band_gap_in_HSE06_eV": 5.71, "stable_charges": [2, 1, 0], "further_charges_may_be_stable": true, "transition_levels": [{"charges": "+2/+1", "rests_on": "the carrier's orbital in the distorted cell without it, which avoids self-interaction", "above_valence_band_eV": 4.59, "below_conduction_band_eV": 1.11, "kind": "electron localised at the defect"}, {"charges": "+1/0", "above_valence_band_eV": null, "below_conduction_band_eV": null}], "formation_energy_with_fermi_level_at_valence_band_top_eV": {"+2": -4.74, "+1": -0.15, "0": 4.91}, "formation_energy_with_fermi_level_in_mid_gap_eV": 0.96, "growth_for_these_energies": {"favours_the_defect": "most", "chemical_potentials_from_elements_at_0_K_eV": {"Mg": -0.53}, "in_equilibrium_with": ["the phases into which the crystal would decompose, in its place", "solid ZrO (structure by analogy)", "solid MgO from the Materials Project", "solid ZrO₂ from the Materials Project"]}, "unpaired_electrons": {"+2": 0, "+1": 1, "0": 0}, "capture_of_a_carrier": {"charge_before": 1, "captures": "hole", "zero_phonon_line_eV": 4.59, "relaxation_energy_eV": 1.1, "mean_phonon_energy_meV": 59, "huang_rhys_factor": 18.5, "classical_barrier_to_nonradiative_capture_eV": 2.79, "emission_peak_if_radiative_eV": 3.5, "emission_width_at_300_K_eV": 0.66}}, "bader_charges": {"method": "Bader's partition of r²SCAN's density in our DFT code, on VASP's structures and spins, in units of e. They are usually much smaller than formal charges.", "by_the_cell's_charge": {"+2": {"guest": 1.72, "nearest_neighbours": [{"element": "O", "count": 6, "mean_charge": -1.42, "in_the_perfect_crystal": -1.36}]}, "0": {"guest": 1.7, "nearest_neighbours": [{"element": "O", "count": 5, "mean_charge": -1.43, "in_the_perfect_crystal": -1.36}]}}}, "second_code": {"method": "Our DFT code repeated the stable states in r²SCAN as single points on VASP's structures and spins, with its own PAW files and its own energies of the elements. It then searched each for a lower electronic state, with the spin free and the atoms held. The structures, the band edges, any change in a larger supercell and any hydrogen-like estimate are taken from the first calculation, so those aren't checked. For a localised carrier only the closed shell at its structure was repeated, since its energy is taken from that.", "levels_above_valence_band": {"(+2/+1)": {"VASP_eV": 4.59, "dft_eV": 4.62, "difference_as_percent_of_the_gap": 0.4}}, "formation_energy_from_the_elements_in_mid_gap": {"VASP_eV": 0.32, "dft_eV": 0.43, "difference_as_percent": 36.5}, "search_by_charge": {"+2": "It found no state more than 0.05 eV lower.", "0": "It found no state more than 0.05 eV lower."}}}, "HSE06": {"method": {"name": "HSE06 supercell at one k-point, with the atoms relaxed from where r²SCAN left them after a search in PBEsol, and corrected for its size, with r²SCAN's changes of energy in a larger supercell of 192 atoms", "program": "Our DFT code, after the semilocal runs in VASP 6.6.1, with our own scripts for the search, the relaxations and the size correction", "known_error": "As it's run here, against 9 measured levels of interstitials (all in Si or Ge), this method was 0.13 eV off on average, or 12% of the gap (28% at worst), where guessing mid-gap is 26% off. Any that it didn't find in the gap (2) count as at its edge. That missed our pass mark, since it lacked over a fifth of the levels. It gave no value for 1 more. The tests of the method as it's run here weren't blind: the calculation, and our rules for which values count, were refined after results on those cases had been seen, though nothing was fitted to them."}, "values": {"host_band_gap_eV": 5.74, "stable_charges": [2, 1, 0], "further_charges_may_be_stable": true, "transition_levels": [{"charges": "+2/+1", "above_valence_band_eV": 4.8, "below_conduction_band_eV": 0.93}, {"charges": "+1/0", "above_valence_band_eV": 4.98, "below_conduction_band_eV": 0.75}], "capture_of_a_carrier": {"charge_before": 1, "captures": "hole", "zero_phonon_line_eV": 4.8, "relaxation_energy_eV": 1.03, "mean_phonon_energy_meV": null, "huang_rhys_factor": null, "classical_barrier_to_nonradiative_capture_eV": null, "emission_peak_if_radiative_eV": 3.77, "emission_width_at_300_K_eV": 0.65}}}, "DD-RSH-CAM": {"method": {"name": "DD-RSH-CAM supercell at one k-point, with the atoms relaxed from where r²SCAN left them after a search in PBEsol, and corrected for its size, with r²SCAN's changes of energy in a larger supercell of 192 atoms", "program": "Our DFT code, after the semilocal runs in VASP 6.6.1, with our own scripts for the search, the relaxations and the size correction", "known_error": "As it's run here, against 9 measured levels of interstitials (all in Si or Ge), this method was 0.23 eV off on average, or 20% of the gap (54% at worst), and mostly too high, where guessing mid-gap is 26% off. Any that it didn't find in the gap (2) count as at its edge. That missed our pass mark, since it lacked over a fifth of the levels. It gave no value for 1 more. The tests of the method as it's run here weren't blind: the calculation, and our rules for which values count, were refined after results on those cases had been seen, though nothing was fitted to them."}, "values": {"host_band_gap_eV": 6.72, "stable_charges": [2, 1, 0], "further_charges_may_be_stable": true, "transition_levels": [{"charges": "+2/+1", "above_valence_band_eV": 5.48, "below_conduction_band_eV": 1.24}, {"charges": "+1/0", "above_valence_band_eV": 5.74, "below_conduction_band_eV": 0.98}], "capture_of_a_carrier": {"charge_before": 1, "captures": "hole", "zero_phonon_line_eV": 5.48, "relaxation_energy_eV": 1.05, "mean_phonon_energy_meV": null, "huang_rhys_factor": null, "classical_barrier_to_nonradiative_capture_eV": null, "emission_peak_if_radiative_eV": 4.42, "emission_width_at_300_K_eV": 0.66}}}}, "agreement": "The functionals r²SCAN, HSE06 and DD-RSH-CAM agree that this defect can turn positive (a donor level), and that it is stable at a charge of +2, +1 and 0. A level counts here however deep it is, and needn't dope the crystal. Further charges may be stable in each. Of the levels that can be compared, (+2/+1) differs most: r²SCAN, HSE06 and DD-RSH-CAM put it 80%, 84% and 82% of the way up their gaps, and differ by 4% of the gap. Levels that aren't settled in r²SCAN are left out of this comparison, and may differ more. These results aren't independent: the hybrids start from r²SCAN's structures and spins, or from each other's, and try no other charge, and r²SCAN takes HSE06's band edges.", "formation_energy_from_the_elements_in_mid_gap": {"about": "The guest comes from its element at 0 K, and any atom that it replaces returns to its own, so no compound limits their chemical potentials. The Fermi level is in the middle of HSE06's gap, and each method has its own lowest charge there. The elements have r²SCAN's structures and magnetic orders in each method, but for weak moments and moves worth under 0.05 eV, and any change that r²SCAN found in a larger supercell is added in each. Unless it's noted otherwise, the r²SCAN and rev-vdW-DF2 values are VASP's, shifted by our DFT code's difference from it on single points in r²SCAN. The HSE06 value comes from the same code and supercells as its levels, with no dispersion forces. The rev-vdW-DF2 value comes from single points in VASP on r²SCAN's structures and spins, at each charge within 0.5 eV of the lowest in r²SCAN. HSE06's and rev-vdW-DF2's formation energies haven't been checked against measurements.", "r²SCAN": {"program": "VASP, shifted towards our DFT code", "charge": 2, "energy_eV": 0.43}, "HSE06": {"program": "our DFT code", "charge": 2, "energy_eV": 0.42, "by_charge_with_fermi_level_at_valence_band_top_eV": {"+2": -5.32, "+1": -0.52, "0": 4.47}}, "rev-vdW-DF2": {"program": "VASP, shifted towards our DFT code", "charge": 2, "energy_eV": 0.78}, "agreement": {"on_the_sign": "they agree", "spread_eV": 0.36, "spread_as_percent_of_the_mean_size": 66}}, "explaining_quantities": {"about": "These are for the first supercell, and the charges that came out stable, except those whose energy is only an estimate. Each functional relaxes from the last one's structure, and stops once it's predicted to gain under 8 meV more (16 in r²SCAN, after its first step), so distances may be a few hundredths of an Å off its own minimum, or still the last one's. One k-point can split bonds that should be equal, by as much as 6% for a soft centre in a narrow gap, and so a splitting of that size doesn't show a real distortion. A guest's move off its site may be false too. Orbitals are Kohn–Sham ones at the supercell's one k-point, which misses the band edges, and count from that functional's own valence-band top with no correction for the cell's charge, so they aren't transition levels. The nearest atoms needn't all be bonded.", "host_band_edges_on_r²SCAN's_structure_with_the_mean_potentials_aligned": {"r²SCAN": {"valence_band_top_eV": 0.0, "conduction_band_bottom_eV": 4.57}, "HSE06": {"valence_band_top_eV": -0.73, "conduction_band_bottom_eV": 4.98}}, "host_static_permittivity_in_r²SCAN_principal_values": [20.5, 24.6, 25.8], "r²SCAN": {"moments_and_shares": "within VASP's atomic spheres", "by_charge": {"+2": {"no_atom_moved_in_this_functional": true, "nearest_atoms_Å": {"O": [1.89, 1.98, 2.0, 2.01, 2.07, 2.11]}, "largest_move_of_a_host_atom_Å": 0.53, "the_cell's_moment_μB": 0, "highest_filled_orbital": {"eV": -0.11, "percent_on_the_guest": 0}, "lowest_empty_orbital": {"eV": 4.54, "percent_on_the_guest": 0}}, "+1": {"nearest_atoms_Å": {"O": [1.9, 1.94, 1.97, 2.04, 2.04, 2.24]}, "largest_move_of_a_host_atom_Å": 0.5, "percent_of_the_trapped_carrier_on_the_guest": 1}, "0": {"nearest_atoms_Å": {"O": [1.88, 1.89, 1.93, 2.0, 2.15]}, "largest_move_of_a_host_atom_Å": 0.87, "the_cell's_moment_μB": 0, "highest_filled_orbital": {"eV": 3.23, "percent_on_the_guest": 1}, "lowest_empty_orbital": {"eV": 4.51, "percent_on_the_guest": 0}}}}, "HSE06": {"moments_and_shares": "Hirshfeld's and Voronoi's, in our DFT code", "by_charge": {"+2": {"nearest_atoms_Å": {"O": [1.89, 1.97, 1.99, 2.01, 2.07, 2.1]}, "largest_move_of_a_host_atom_Å": 0.54, "the_cell's_moment_μB": 0, "highest_filled_orbital": {"eV": -0.11, "percent_on_the_guest": 0}, "lowest_empty_orbital": {"eV": 5.74, "percent_on_the_guest": 1}}, "+1": {"nearest_atoms_Å": {"O": [1.9, 1.97, 1.98, 2.0, 2.0, 2.12]}, "largest_move_of_a_host_atom_Å": 0.62, "the_cell's_moment_μB": 1, "moment_on_the_guest_μB": 0.0, "highest_filled_orbital": {"eV": 4.14, "percent_on_the_guest": 0}, "lowest_empty_orbital": {"eV": 5.69, "percent_on_the_guest": 0}}, "0": {"nearest_atoms_Å": {"O": [1.88, 1.9, 1.93, 1.99, 2.14]}, "largest_move_of_a_host_atom_Å": 0.88, "the_cell's_moment_μB": 0, "highest_filled_orbital": {"eV": 3.76, "percent_on_the_guest": 4}, "lowest_empty_orbital": {"eV": 5.7, "percent_on_the_guest": 1}}}}, "DD-RSH-CAM": {"moments_and_shares": "Hirshfeld's and Voronoi's, in our DFT code", "by_charge": {"+2": {"nearest_atoms_Å": {"O": [1.88, 1.98, 1.98, 1.99, 2.03, 2.08]}, "largest_move_of_a_host_atom_Å": 0.56, "the_cell's_moment_μB": 0, "highest_filled_orbital": {"eV": -0.12, "percent_on_the_guest": 0}, "lowest_empty_orbital": {"eV": 6.73, "percent_on_the_guest": 1}}, "+1": {"nearest_atoms_Å": {"O": [1.9, 1.96, 1.97, 1.98, 2.0, 2.11]}, "largest_move_of_a_host_atom_Å": 0.62, "the_cell's_moment_μB": 1, "moment_on_the_guest_μB": 0.0, "highest_filled_orbital": {"eV": 4.51, "percent_on_the_guest": 0}, "lowest_empty_orbital": {"eV": 6.7, "percent_on_the_guest": 0}}, "0": {"nearest_atoms_Å": {"O": [1.87, 1.89, 1.93, 1.97, 2.15]}, "largest_move_of_a_host_atom_Å": 0.86, "the_cell's_moment_μB": 0, "highest_filled_orbital": {"eV": 4.16, "percent_on_the_guest": 4}, "lowest_empty_orbital": {"eV": 6.69, "percent_on_the_guest": 1}}}}}, "structure": {"host": {"relaxed_in": "r²SCAN", "relaxed_by": "our DFT code", "cell": {"a": 5.051, "b": 5.078, "c": 5.266, "beta": 90.03}, "sites": [["Hf", "2a", 0.2324, 0, 0.032], ["Zr", "2a", 0.234, 0.501, 0.4687], ["O", "2a", 0.0368, 0.2497, 0.7328], ["O", "2a", 0.0386, 0.7501, 0.7708], ["O", "2a", 0.428, 0.1385, 0.3663], ["O", "2a", 0.4337, 0.6431, 0.1328]], "starting_structure": "an ordered model of a disordered alloy, made by putting other elements into a structure from the Materials Project or the Crystallography Open Database and relaxing it with the learned potential PET-OMat"}, "defect_in_r²SCAN": {"supercell_vectors_Å": [[-0.005, 0.0, 10.532], [10.099, 0.0, 5.265], [-0.002, 10.155, 5.266]], "the_16_nearest_atoms_from_the_guest_by_charge_Å": {"+2": [["O", -0.92, 1.05, -1.28], ["O", 1.29, -0.95, 1.16], ["O", 1.2, 1.48, 0.6], ["O", -1.37, -1.46, 0.1], ["O", 1.26, -0.92, -1.36], ["O", -1.4, 0.83, 1.35], ["Zr", 0.25, 0.24, 2.61], ["Hf", -2.66, 0.27, -0.41], ["Hf", 0.08, -2.63, -0.75], ["Hf", 2.73, 0.2, -0.34], ["O", 1.56, 1.5, -1.97], ["Hf", 0.27, 2.84, -0.76], ["Zr", 0.21, 0.19, -3.03], ["O", -0.78, -1.7, -2.49], ["O", -0.78, -1.59, 2.89], ["O", -1.41, 3.52, 0.17]], "+1": [["O", -0.89, 0.95, -1.38], ["O", 1.29, -1.06, 0.99], ["O", 1.29, 1.44, 0.37], ["O", -1.35, -1.53, 0.0], ["O", -1.43, 0.77, 1.25], ["O", 1.3, -0.99, -1.54], ["Zr", 0.21, 0.01, 2.61], ["Hf", -2.64, 0.19, -0.52], ["Hf", 0.14, -2.63, -0.86], ["Hf", 2.73, 0.1, -0.47], ["Hf", 0.27, 2.77, -0.89], ["O", 1.53, 1.43, -2.15], ["Zr", 0.2, 0.12, -3.15], ["O", -0.76, -1.78, -2.62], ["O", -0.77, -1.81, 2.76], ["O", -1.42, 3.41, 0.04]], "0": [["O", -0.25, 1.37, 1.27], ["O", 1.55, 0.68, -0.84], ["O", -0.52, -1.29, 1.34], ["O", -0.8, -1.3, -1.28], ["O", -0.67, 1.28, -1.6], ["Zr", -2.57, -0.52, -0.08], ["Zr", 0.51, 2.67, -0.31], ["Hf", 0.56, -0.03, -2.72], ["Zr", 0.53, -2.74, -0.27], ["Hf", 0.51, -0.03, 2.82], ["O", 2.17, -1.83, 0.57], ["O", 2.22, 0.61, 1.84], ["O", 1.51, -1.86, -2.06], ["Zr", 3.27, -0.02, 0.06], ["O", -2.89, 0.6, 1.71], ["O", -2.77, -2.42, 0.62]]}}}, "notes": {"on all the methods": ["Charges from +2 to 0 were calculated, in a supercell of 96 atoms whose images lie 10.5 Å apart. There, at one mean-value k-point, away from Γ, VASP relaxed 57 defect structures with PBEsol, and then, with r²SCAN, the best at each charge that the defect held. A relaxation stops, often at its first step in the second functional, once it is predicted to gain under 4 meV more in the first or 8 meV in the second (16 after its first step), and that gain is counted. One that runs out of steps may have up to 50 meV left. The size correction (after Kumagai and Oba) uses a static permittivity of 20 to 26 by axis. Of the structures in PBEsol, 24 began from random places, at charges of +2 and 0, and one of these came to no usable end. Where PBEsol left other forms near the best there, the lowest few were relaxed in r²SCAN too. Last, four in PBEsol began from the best structure of a nearby charge. That stage, with its finds carried to nearby charges, lowered the first supercell's own state by 0.46 eV at +1 and 0.06 eV at 0. Since the first supercell's size can decide between close structures, one more of them, at a charge of 0, was relaxed in r²SCAN in a larger one too. No clearly lower state came of that.", "No run was made at a negative charge, since the search stops where PBEsol shows no level of the defect's own for more electrons, so such a state isn't ruled out.", "Only its likeliest places and some random ones were calculated, so a lower one may have been missed.", "A guest that takes a host atom's site, and leaves that atom between the others, can count as this defect too, but the search often misses such forms. The values aren't compared with those of the two as separate defects, which may cost less.", "Only the nearest neighbours are listed, so longer bonds may be left out.", "Every value leaves out spin–orbit coupling, which in r²SCAN narrows the host's gap by 0.03 eV (1%).", "The host was relaxed with its symmetry kept. On a coarser k-mesh that both codes took, VASP's gap with the supercell's PAW files differs from our DFT code's in HSE06 by −0.027 eV (−0.5%), and in DD-RSH-CAM by −0.045 eV (−0.7%). The conduction-band bottom is set by our DFT code's gap, so depths below it from VASP's cells would change by as much against VASP's own.", "DD-RSH-CAM's share of exact exchange comes from the electronic permittivity in r²SCAN, and wasn't made self-consistent. Fitted to the screening in the random-phase approximation on r²SCAN's bands, its inverse range is 1.51 Å⁻¹.", "The search can still miss a lower structure. In 91 settled defects of a random sample, twelve further random starting structures at each charge that they held lowered the least energy at some Fermi level by over 0.1 eV in 11, in r²SCAN's first supercell. The median of those falls was 0.4 eV (17% of the gap), and the largest 1.9 eV. Counting unstable charges too, 27 of 424 states fell by over 0.1 eV. This record's values include no such further random structures.", "At a charge of +1 and 0, the stage with random starts replaced the search's earlier state, for a gain of under 0.5 eV. That earlier state may not have gone on to any larger supercell or hybrid, where it could be the lower. ", "To scale any error here, 0.1 eV is 1.8% of this crystal's gap in HSE06. The tests and other runs of ours that the methods' notes cite mostly used earlier builds of the programs."], "on r²SCAN": ["Aligned by the mean electrostatic potential, HSE06's valence-band top lies 0.73 eV below r²SCAN's, and its conduction-band bottom 0.41 eV above r²SCAN's, whose gap is 4.57 eV with the supercell's settings. Unless it is said below, a deep level stays put while those edges move, so its depth changes by that edge's shift.", "With r²SCAN, VASP also relaxed the states that are stable or nearly so in a larger supercell, of 192 atoms whose images lie 14.3 Å apart, and corrected them likewise. That changed their energies by +0.08 eV at +2, +0.12 eV at +1, 0.00 eV at +1 with the electron trapped and −0.09 eV at 0. The results include those changes, while the structures and the relaxation that follows a capture are the first cell's. Any other charge takes the change of the nearest one that was repeated without a trapped carrier. Counting from the valence-band top, the first cell alone gave (+2/+1) at 4.67 eV; (+1/0) unsettled at 5.15 eV.", "At the level (+2/+1) the electron is localised on a single Zr (one with 7 O neighbours). Its energy is taken from the orbital that it fills, in the distorted cell with that orbital empty, since r²SCAN would spread it out, and moves with the conduction-band bottom from r²SCAN to HSE06. The level (+1/0) isn't settled, since if the localised electron comes out too deep, it comes out too near the conduction band. The crossing (+2/0) doesn't depend on that, and lies 4.83 eV above the valence-band top.", "At a charge of +2, it has 6 O at 1.89 to 2.11 Å. At a charge of 0, it has 5 O at 1.88 to 2.15 Å, and one Zr atom has moved 0.9 Å away from it. At a charge of +1 the defect has the localised electron. 61% of its orbital is on one Zr, with 10% on one Hf nearby. The Zr's 7 bonds to O, of 2.04 to 2.55 Å, change by between −0.05 and +0.32 Å. The Zr moves 0.21 Å relative to those neighbours.", "These energies put the crystal 19 meV per atom above its competing phases of other formulas, which is within the functional's error, so it is taken as level with them, which narrows the chemical potentials' range or fixes them. From its element at 0 K, whatever else that would form, it costs 0.53 eV less.", "At a charge of +1 the defect can capture a hole from the valence-band top, which frees 4.59 eV. The atoms then move, by 3.4 amu^½ Å in mass-weighted distance, and give 1.10 eV to phonons, so the emission peaks at 3.50 eV. Of that relaxation, 0.30 eV is the correction for the cell's size, mostly for the ions' polarisation beyond it. The motion and its forces are only those within the cell. By the forces that set off that motion, the phonons' mean energy is 59 meV, and so the Huang–Rhys factor is 19. That makes the band 0.60 eV wide at half its height in the cold, and 0.66 eV at 300 K. The two states' parabolas cross 2.8 eV up, which is the classical barrier to capture without light. Any error in HSE06's gap passes into these energies. Stiff modes rule the phonons' mean energy, so the Huang–Rhys factor is a lower bound. The hole is taken from its band's edge, though by this method it first traps itself in this crystal, by 0.58 eV, which would lower the zero-phonon line by as much. In our tests of an earlier version of this method in GaN, emission peaks were 0.15 to 0.9 eV too low, or 4 to 26% of its gap.", "By this method an electron also traps itself in the perfect crystal, by 0.38 eV, so no more than the rest of its depth binds it to the defect.", "These numbers aren't settled, and are only for information. Counted from the valence-band top, the runs put the level (+1/0) at 5.06 eV.", "O₂ is taken as no richer than at 1000 K and 1 bar, and all else is at 0 K. With the Fermi level less than 2.37 eV above the valence-band top its energy is below zero, so it would form until it had pushed the Fermi level back.", "The charge +1 is stable by only 0.23 eV, which is within this method's error, so it may not be stable at all. HSE06 often makes so wide a gap too narrow, by a few tenths of an eV or, in the widest, by over 2 eV, so levels may lie further from one edge or both than is given, and one just inside the true gap may be missed. The edges' error also passes into the formation energies of charged states, and of those with a shallow or localised carrier.", "The chemical potentials rest on energies at 0 K in r²SCAN, by our DFT code, of the elements, the host and any competing phases, each relaxed within its symmetry and searched for lower magnetic states in small cells. Those phases were picked from lists of known and predicted crystals by earlier calculations and learned potentials' estimates, so one may have been missed. Unmeasured cells that seem to be only the host with a little of the guest weren't counted.", "Between the charges +2 and 0 this Mg's Bader charge changes by only 0.02 e, so the carriers that make that difference probably lie mostly on the host's atoms."], "on HSE06": ["Our DFT code then relaxed the perfect cell and four of the defect's structures in HSE06, on the same lattice. The perfect cell's atoms moved by up to 0.02 Å, which gained 0.13 eV, and the defect's structures were given the same moves beforehand. The valence-band top and the gap of 5.74 eV are HSE06's by our DFT code for the crystal's own cell, whose atoms were relaxed likewise, but on a k-mesh and with its symmetry kept. That widened the gap by 0.03 eV.", "At each structure's end our DFT code searched for a lower electronic state, with the net spin free. The atoms were held in that search, so it can miss a state that is lower only once they have moved. For the states that count it found none more than 0.03 eV lower.", "With r²SCAN, VASP also relaxed the states that are stable or nearly so in a larger supercell, of 192 atoms whose images lie 14.3 Å apart, and corrected them likewise. That changed their energies by +0.08 eV at +2, 0.00 eV at +1 and −0.09 eV at 0. HSE06 wasn't run in that cell, and its energies at those charges are given the same changes. Any other charge takes the change of the nearest one that was repeated without a trapped carrier. Where its own electron is spread and not trapped, that state takes the change of the one without it.", "As the Fermi level rises through the gap, the defect's charge goes from +2 to +1, then 0. (+2/+1) lies 4.80 eV above the valence-band top and 0.93 eV below the conduction-band bottom. (+1/0) lies 4.98 eV above the valence-band top and 0.75 eV below the conduction-band bottom. No negative state was found to be stable in the gap.", "Counting from the valence-band top, the study from r²SCAN's energies, in HSE06's gap of 5.71 eV on r²SCAN's structure, has (+2/+1) at 4.59 eV; (+1/0) unsettled at 5.06 eV. That study's energy at a charge of +1 isn't plain r²SCAN's, whose self-interaction tends to spread a carrier. The trapped electron's energy is taken from its orbital, as calculated in the same structure without that carrier.", "At a charge of +2, it has 6 O at 1.89 to 2.10 Å. At a charge of +1, with one unpaired electron and 66% of the atoms' spin on two Zr, it has 6 O at 1.90 to 2.12 Å. At a charge of 0, it has 5 O at 1.88 to 2.14 Å, and one Zr atom has moved 0.9 Å away from it.", "The defect's own relaxation in HSE06 gained 0.02 eV at +2, 0.02 eV at +1 and 0.03 eV at 0. With self-interaction taken out, the study in r²SCAN traps an electron 1.11 eV from the conduction-band bottom, at a charge of +1. Methods can differ by half an eV or more on such a carrier, even on one structure.", "At a charge of +1 the defect can capture a hole from the valence-band top, which frees 4.80 eV. The atoms then rearrange, by 19.2 amu^½ Å in mass-weighted distance, and give 1.03 eV to phonons, so the emission peaks at 3.77 eV. Of that relaxation, 0.21 eV is the correction for the cell's size, mostly for the ions' polarisation beyond it. The motion and its forces are only those within the cell. An atom moves by 1.5 Å or more, even to the nearest copy of the final structure. Any error in HSE06's gap passes into these energies. One pair of parabolas doesn't describe so long a move, so the phonons' energy, the Huang–Rhys factor and the barrier can't be trusted. This hybrid's light, as it's calculated here, wasn't checked against measurement.", "The charge +1 is stable by only 0.09 eV, which is within this method's error, so it may not be stable at all. HSE06 often makes so wide a gap too narrow, by a few tenths of an eV or, in the widest, by over 2 eV, so levels may lie further from one edge or both than is given, and one just inside the true gap may be missed."], "on DD-RSH-CAM": ["Our DFT code then relaxed the perfect cell and four of the defect's structures in DD-RSH-CAM, on the same lattice. The perfect cell's atoms moved by up to 0.06 Å, which gained 0.25 eV, and the defect's structures were given the same moves beforehand. The valence-band top and the gap of 6.72 eV are DD-RSH-CAM's by our DFT code for the crystal's own cell, whose atoms were relaxed likewise, but on a k-mesh and with its symmetry kept. That widened the gap by 0.06 eV. DD-RSH-CAM's share of exact exchange falls from 100% at short range to 20% at long range, which is the inverse of the crystal's electronic permittivity, and is half way between at 0.3 Å. Where a band edge is made of d levels whose shell isn't full, DD-RSH-CAM's gap can be far too wide: by 1 to 3 eV in the monoxides from MnO to NiO (Liu et al., 2020, J. Phys.: Condens. Matter 32, 015502). In our tests it is 0.7 eV too wide in TiO₂, whose shell is empty, and in LiCoO₂, whose cobalt has no moment, it is 6.5 eV where HSE06 gives 4.2.", "At each structure's end our DFT code searched for a lower electronic state, with the net spin free. The atoms were held in that search, so it can miss a state that is lower only once they have moved. For the states that count it found none more than 0.03 eV lower.", "With r²SCAN, VASP also relaxed the states that are stable or nearly so in a larger supercell, of 192 atoms whose images lie 14.3 Å apart, and corrected them likewise. That changed their energies by +0.08 eV at +2, 0.00 eV at +1 and −0.09 eV at 0. DD-RSH-CAM wasn't run in that cell, and its energies at those charges are given the same changes. Any other charge takes the change of the nearest one that was repeated without a trapped carrier. Where its own electron is spread and not trapped, that state takes the change of the one without it.", "As the Fermi level rises through the gap, the defect's charge goes from +2 to +1, then 0. (+2/+1) lies 5.48 eV above the valence-band top and 1.24 eV below the conduction-band bottom. (+1/0) lies 5.74 eV above the valence-band top and 0.98 eV below the conduction-band bottom. No negative state was found to be stable in the gap.", "Counting from the valence-band top, the study from r²SCAN's energies, in HSE06's gap of 5.7 eV, has (+2/+1) at 4.59 eV; (+1/0) unsettled at 5.06 eV. That puts (+2/+1) 1.11 eV below HSE06's conduction-band bottom. That study's energy at a charge of +1 isn't plain r²SCAN's, whose self-interaction tends to spread a carrier. The trapped electron's energy is taken from its orbital, as calculated in the same structure without that carrier.", "At a charge of +2, it has 6 O at 1.88 to 2.08 Å. At a charge of +1, with one unpaired electron and 66% of the atoms' spin on two Zr, it has 6 O at 1.90 to 2.11 Å. At a charge of 0, it has 5 O at 1.87 to 2.15 Å, and one Zr atom has moved 0.9 Å away from it.", "The defect's own relaxation in DD-RSH-CAM gained 0.07 eV at +2, 0.09 eV at +1 and 0.09 eV at 0. With self-interaction taken out, the study in r²SCAN traps an electron 1.11 eV from the conduction-band bottom, at a charge of +1. Methods can differ by half an eV or more on such a carrier, even on one structure.", "At a charge of +1 the defect can capture a hole from the valence-band top, which frees 5.48 eV. The atoms then rearrange, by 19.0 amu^½ Å in mass-weighted distance, and give 1.05 eV to phonons, so the emission peaks at 4.42 eV. Of that relaxation, 0.19 eV is the correction for the cell's size, mostly for the ions' polarisation beyond it. The motion and its forces are only those within the cell. An atom moves by 1.5 Å or more, even to the nearest copy of the final structure. Any error in DD-RSH-CAM's gap passes into these energies. One pair of parabolas doesn't describe so long a move, so the phonons' energy, the Huang–Rhys factor and the barrier can't be trusted. This hybrid's light, as it's calculated here, wasn't checked against measurement."]}, "run_times": ["HSE06 single point, with a search for lower states, in our DFT code (96 atoms): 25 s on one H100.", "HSE06 relaxation, with a search for lower states, in our DFT code (96 atoms): 19 s on one H200.", "HSE06 band edges of the host in our DFT code (12 atoms): 17 s on 16 vCPUs (AMD EPYC).", "HSE06 relaxation of the host's own cell in our DFT code (12 atoms): 60 s on 8 vCPUs (Intel Xeon).", "HSE06 band edges of the host in our DFT code (12 atoms): 54 s on 8 vCPUs (Intel Xeon).", "HSE06 relaxation, with a search for lower states, in our DFT code, 5 runs (97 atoms): 766 to 3,807 s each on 8 vCPUs (AMD EPYC, Intel Xeon).", "DD-RSH-CAM single point, with a search for lower states, in our DFT code (96 atoms): 37 s on one H200.", "DD-RSH-CAM relaxation, with a search for lower states, in our DFT code (96 atoms): 30 s on one H200.", "DD-RSH-CAM band edges of the host in our DFT code (12 atoms): 31 s on 16 vCPUs (AMD EPYC).", "DD-RSH-CAM relaxation of the host's own cell in our DFT code (12 atoms): 119 s on 8 vCPUs (AMD EPYC).", "DD-RSH-CAM band edges of the host in our DFT code (12 atoms): 67 s on 8 vCPUs (AMD EPYC).", "DD-RSH-CAM relaxation, with a search for lower states, in our DFT code, 5 runs (97 atoms): 1,342 to 6,410 s each on 8 vCPUs (AMD EPYC, Intel Xeon).", "HSE06 single point, with a search for lower states, in our DFT code (97 atoms): 248 s on 8 vCPUs (AMD EPYC).", "DD-RSH-CAM single point, with a search for lower states, in our DFT code (97 atoms): 546 s on 8 vCPUs (Intel Xeon).", "HSE06 single point of a reference in our DFT code (2 atoms): 24 s on 8 vCPUs (AMD EPYC).", "r²SCAN single point, with a search for lower states, in our DFT code, 4 runs (96 to 97 atoms): 89 to 345 s each on 8 vCPUs (AMD EPYC, Intel Xeon).", "r²SCAN single point of a reference in our DFT code (2 atoms): 4 s on 8 vCPUs (AMD EPYC)."]}